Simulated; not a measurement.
{"formula": "CoPuF6", "space_group": "R-3", "property": "effective masses", "method": {"name": "r²SCAN+U without spin–orbit coupling or phonons, as the bare bands' conductivity masses, averaged over each edge's carriers at 300 K", "program": "The DFT code and BoltzTraP2 26.3.1"}, "notes": ["A carrier's mass is the harmonic mean over directions.", "The distance to the next band is the least at one k-point, among the states within 0.1 eV of the edge.", "A density-of-states mass is that of one band with both spins which would hold as many carriers.", "The moments are held in their order, which a real crystal may have lost at 300 K. Another order, even of nearly the same energy, can halve or double a heavy mass.", "Values are capped at 50 mₑ. A heavier mass is only rough, and the interpolation's noise can make it far too light.", "These masses can depend strongly on the U, and with the same U two codes differed by a quarter in one of our tests. Real carriers in such a crystal may hop as small polarons, which are left out.", "In reality an actinide's 5f bands are much changed by spin–orbit coupling and by correlation, which are left out, so the figures for any edge that is made of them are only a rough guide.", "Coordinates of k are in the reciprocal axes of the conventional cell.", "The remaining notes are on the crystal's structure and ground state.", "A partly filled 5f shell has several states in r²SCAN, and a calculation can end in one that is up to 0.1 eV per atom above the lowest, with another gap and another ranking of the magnetic orders.", "r²SCAN puts the filled 5f levels of plutonium too high and the empty ones too low, so the real gap may be much wider than r²SCAN's, as it was by 1.5 to 2 eV in our tests of three dioxides.", "r²SCAN+U can choose the wrong magnetic order, or give one to a crystal that really has none."], "caution": "Some of these results are doubtful; see the notes after them.", "values": {"electron_mass_mₑ": "over 50", "electron_masses_by_direction_mₑ": {"in the ab plane": "over 50", "along c": "over 50"}, "electron_density_of_states_mass_mₑ": 24, "effective_density_of_conduction_states_at_300_K_per_cm3": 2.9e+21, "conduction_bottom_at": "zone-boundary point k = (0, 0, 1.5)", "distance_to_the_next_conduction_band_of_its_spin_eV": 0.54, "distance_to_the_conduction_bottom_of_the_other_spin_eV": 0.94, "hole_mass_mₑ": 14, "hole_masses_by_direction_mₑ": {"in the ab plane": 18, "along c": 10}, "hole_density_of_states_mass_mₑ": 15, "effective_density_of_valence_states_at_300_K_per_cm3": 1.5e+21, "valence_top_at": "zone-boundary point k = (0.5, 0, 0.5)", "distance_to_the_next_valence_band_of_its_spin_eV": 0.0, "distance_to_the_valence_top_of_the_other_spin_eV": 1.04}, "structure": {"cell": {"a": 5.311, "c": 15.041}, "sites": [["Co", "3a", 0, 0, 0], ["Pu", "3b", 0, 0, 0.5], ["F", "18f", 0.0097, 0.3744, 0.7459]], "relaxed_in": "r²SCAN+U (U = 2.3 eV on Co)", "starting_structure": "a calculated one from the Alexandria database"}, "ground_state": {"method": "r²SCAN+U", "program": "dft", "energy_above_hull_meV_per_atom": 59, "magnetic_order": "ferrimagnetic"}, "notes_on_the_results": {"notes": ["Electrons, whose edge lies at the zone-boundary point k = (0, 0, 1.5): 280 mₑ in the ab plane and 54 along c, with a harmonic mean of 120. Their density-of-states mass, that of one band with both spins which would hold as many carriers as all their valleys do, is 23.6 mₑ. At the edge's own wavevector, the next band of its spin lies 0.59 eV higher. Among the states within 0.1 eV of the edge, that vertical distance falls to about 0.54 eV. The other spin's edge lies about 0.94 eV higher.", "HSE06 puts the valence top at zone-boundary point k = (0, 0, 1.5), so the holes' masses may differ from these.", "The gap of these bands, 1.29 eV, is well under HSE06's, 2.48, so their edges may be other states than the real ones, or have other shapes.", "The remaining notes are on the crystal's structure and ground state.", "The ground state's moments on plutonium are the spins alone, without the orbital moments that spin–orbit coupling brings. The real moments on plutonium, and their order, may be quite different, or they may vanish."], "on_the_method": {"known_error": "We have no test on magnets or on bands as narrow as its electrons' and holes', whose masses depend strongly on the functional and the U, and whose real carriers often hop as small polarons."}}, "run_times": {"this_property": ["r²SCAN+U single point with band energies, 4 runs (8 atoms, 400 k-points, spin-polarised): from 21 s (bands at 304 k-points) to 23 s (bands at 320 k-points) on 16 vCPUs, summing to 88 s.", "BoltzTraP2, band interpolation and Boltzmann transport (8 atoms, 6 bands, 342 irreducible k-points): 8 s on 4 vCPUs (AMD EPYC).", "Together these used 24 vCPU-minutes."]}}